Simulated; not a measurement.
{"film": "amorphous In–Zn oxide (In:Zn = 1:2)", "defect": "a proton", "series": "Protons in whole cells of amorphous In–Ga–Zn oxides, from film to film", "method": "Plane-wave PAW DFT in our DFT code, at the one k-point (¼, ¼, ¼) and at the film's own fixed lattice. r²SCAN found the structures, with the middle of a smooth cutoff at 330 eV in the searches and then at 540 eV. HSE06, DD-PBE0 and HISS are single points at those structures, at 510 eV. DD-PBE0 has 1/ε∞ = 0.249 of exact exchange, by the film's calculated ε∞, and HISS is a double range-separated hybrid. An even number of electrons was relaxed without spin, and then tested for a lower magnetic state in r²SCAN, but not in the hybrids. \"HSE06, relaxed\" has each structure converged again in HSE06. The search alone was at the k-point (½, ½, ½). A site is named by the metals about its O in the perfect film. The proton was relaxed from three starts on every O, and from more on the lower ones, with no anneal of the film. The hydride was relaxed in holes throughout the cell, and again about the lowest. A minimum or a hop wasn't kept if its atoms that move over 0.5 Å are 20 or more, and form a chain across the cell, and so join their own images. A glass can relax for good when it's disturbed. So at low or limiting minima the defect was undone and the film relaxed, and any gain of over 0.05 eV was added back there, and at each minimum that is nearer to that film than to the first. That test can miss a gain, so a low site may still owe some of its depth to one. It can also find a gain that a form hadn't taken, which puts that form too high. At −1, H was also searched throughout the cell as a hydroxyl beside two electrons that metals trap, mostly by drawing two metals together as the O between them made way. That search was at (¼, ¼, ¼), and passed over any form whose undoing left the glass itself lower. Each such form has its own correction for images. It had no hops, so how fast it arises is unknown. The table's energies are r²SCAN single points at 540 eV on the search's structures. An O's lowest minimum may also be one that the search for hops came upon, and the low sites were searched hardest. The cell's lowest were relaxed again at 540 eV. A linear fit of ours, of the hybrids' energies to interatomic distances, then picked any further minima of charge +1 that a hybrid might put under the lowest, and up to three of those were converged too. One was passed over if it lay in another relaxed film, or if its own or a neighbour's undoing showed a gain in r²SCAN, or by that fit one of over half its depth in a hybrid. No value is the fit's. A formation energy has the Fermi level at the same method's conduction edge, with the atoms at rest, counts O from ½O₂ and H from ½H₂, and has Kumagai and Oba's correction for a charge's images, as the mean over the cell's converged structures at that charge. The level is the Fermi level at which the lowest forms that were found at the two charges tie, wherever they lie in the cell. It's counted from that edge, so one in the gap is negative. Lengths, charges and harmonic wavenumbers are r²SCAN's. In, Ga and Zn count as bonded to O within 2.65, 2.35 and 2.5 Å, and to H within 2.45, 2.2 and 2.25. A bond to O is broken or made if it passes that by 0.15 Å on both sides.", "film's_making": "The film is modelled by 7 cubic, periodic and stoichiometric cells of 156 atoms, with no surface and no hydrogen of their own. A learned potential cooled each from a melt, at 10 K/ps from 1,900 to 700 K, at no pressure. 1 more of this film's cells was dropped for beginning to crystallise. r²SCAN relaxed the cells to zero pressure, though a cube keeps a shear stress of about 1 GPa, and aged them: it put a vacancy (neutral, and +2) or a proton at each O, or a hydride beside each metal atom, relaxed, undid that and relaxed again, and kept any form that was over 0.04 eV lower with no O–O or metal–metal bond. A wider search can still find lower ones. A sputtered or ALD film isn't made so, and its structure may differ.", "known_errors": "In six cells of different compositions, r²SCAN's search for the proton went on with more starts at every O and about 70% more hops, which lowered the lowest site in one, by 0.06 eV. An anneal by a learned potential, of 32 ps at up to 900 K, then led to a deeper site in two, by 0.12 and 0.18 eV (9 and 15% of the long-range barrier), or in all six, by up to 0.5, if changes that span the cell count. None of those cells was of lowered density. Some of a site's depth in a hybrid may be a gain of the film's that r²SCAN lacks. The remaining tests were of defects at single sites in such films. Forms in five compositions were relaxed again in cells eight times as large, in r²SCAN at the lower cutoff and with no new search. Some bare vacancies then gave their electrons to the band, and fell by 0.4 to 1.5 eV (30% of r²SCAN's gap or more), so the small cell can hold forms that a film wouldn't. They were all three neutral ones whose filled level lay within 0.3 eV of the conduction edge, three of 13 from there to 0.7, and seven of nine at +1 within 0.6, but none of 13 deeper forms. With electrons kept at the defect, 39 levels moved by 0.05 eV (root mean square; 4% of that gap), and 81 formation energies by 0.06, but 20 others, in which more than five atoms move over 0.5 Å, by 0.18 (15%). At the same structures, 16 r²SCAN levels differed in VASP by 0.04 eV, and 40 formation energies by 0.07 (root mean squares; 3 and 5% of the gap). From each method's conduction edge, 29 levels lay on average 0.57 eV higher in r²SCAN than in the RPA with G₀W₀'s edge, and 0.40 higher in HSE06 (19 and 14% of G₀W₀'s gap). DD-PBE0's and HISS's differed from the RPA's by 2 and 5% of it (root mean squares), though their gaps are 17% wider. Those tests were made before the hydroxyl was searched at −1. With about twice the starts its energy stayed within 0.05 eV at 17 of 24 sites, fell at six, by up to 0.3 eV (about 25% of r²SCAN's gap), and rose at one, by 0.4. A site then also starts from the whole cell's other minima, which lowered about one in eight, by a median of 0.3 eV and up to 1.2. Others may be missed by as much. In cells eight times as large, 20 forms with two electrons trapped beside one H were relaxed again too. Five of the nine whose filled level lay over r²SCAN's conduction edge or within 0.3 eV of it gave them to the band, but none of 11 deeper ones. With their electrons kept, their levels moved by 0.05 eV (root mean square; 3% of r²SCAN's gap). With the hydroxyl, 13 r²SCAN levels differed in VASP by 0.02 eV (2% of the gap), and 11 lay on average 0.57 eV over the RPA's, HSE06's 0.36 over, DD-PBE0's 0.04 under and HISS's 0.06 over (19, 12, 1 and 2% of G₀W₀'s gap). The correction for images puts its whole charge at the H, which by a model of two point charges lowers its level by about 0.02 eV.", "lab_check": "We found no measured thermodynamic level or formation energy of this defect in an amorphous film, so those and their trends with composition are unchecked. r²SCAN and HSE06 make H a shallow donor in crystalline ZnO, In₂O₃ and β-Ga₂O₃, as H or muonium is observed to be, while DD-PBE0 and HISS put its (+1/−1) level 0.3 eV under β-Ga₂O₃'s conduction edge. In dense amorphous InGaZnO₄ each method makes the lowest H⁺ stabler than the lowest H⁻ up to the conduction edge, in all eight cells, and in HSE06 no neutral atom was stable at any of 58 sites, as measured carriers and muons imply. A hydroxyl beside two trapped electrons, which was searched after that check, is stabler than the cell's lowest H⁺ at the edge in one of them in DD-PBE0 and HISS, and in none in r²SCAN or HSE06. With no bar set, H⁻'s filled level there (at the 50 or so sites where it stood out from the valence band) was on average 27% shallower in HSE06 than a measured state that grows with H but may be OH's, and 3 to 6% deeper in HISS and DD-PBE0. Five of hydrogen's harmonic wavenumbers in crystalline ZnO and In₂O₃ were 5.3% from measured ones in r²SCAN (root mean square, with the stretches' anharmonicity taken out), which just misses our bar of 5%. HSE06's gap of amorphous InGaZnO₄ is 21% under measured ones, and DD-PBE0's and HISS's are 8 to 9% over.", "cell": {"name": "cell 2", "atoms": "In24 Zn48 O84", "side_Å": 12.53, "film's_density_g/cm³": 6.17, "defects_per_cm³": "5e+20"}, "table_in_r²SCAN": {"columns": "the O and its metals; and at its lowest minimum, H's distances to that O and to the next in Å, the furthest move of an atom of the film in Å, and the energy. Energies are in eV, over the table's lowest.", "rows": ["72 InZn3 1.015 1.56 0.8 1.24", "73 InZn3 0.975 2.27 0.5 1.43", "74 In3Zn2 0.968 2.18 0.9 1.45", "75 In2Zn 0.969 2.30 0.2 0.78", "77 InZn3 0.993 1.78 1.0 0.71", "78 In2Zn2 0.982 1.88 0.8 1.09", "79 In2Zn2 0.969 2.09 0.8 0.98", "81 In3Zn 1.013 1.55 1.0 1.09", "82 In2Zn2 0.972 2.17 0.8 0.77", "83 In3Zn 0.982 2.03 0.6 1.03", "84 In2Zn2 0.983 2.02 1.2 0.87", "85 In3Zn 0.993 1.73 1.2 1.13", "86 Zn4 0.988 1.67 0.7 0.70", "88 In2Zn2 0.971 2.46 0.6 0.68", "89 InZn3 0.991 1.61 0.4 1.21", "91 InZn3 0.981 1.93 1.1 1.04", "92 In2Zn2 1.018 1.54 1.2 0.72", "93 Zn4 0.995 1.80 0.6 1.33", "94 InZn3 1.001 1.72 1.3 0.73", "95 InZn3 0.979 2.29 1.9 0.97", "96 In2Zn2 1.014 1.56 1.4 0.39", "97 InZn3 0.987 1.68 0.7 0.43", "99 InZn3 0.989 1.83 1.3 0.51", "100 Zn4 0.982 1.78 0.8 1.06", "101 InZn3 1.070 1.43 1.1 1.39", "102 Zn3 0.984 2.02 1.2 0.78", "103 InZn2 0.985 1.77 1.1 0.65", "104 InZn3 1.006 1.68 1.9 0.36", "105 In2Zn2 1.010 1.58 0.6 0.48", "107 In2Zn2 1.005 1.69 0.5 0.92", "108 In4 0.992 1.73 0.7 1.33", "109 In3Zn 0.978 1.92 0.4 1.34", "110 InZn3 1.013 1.69 0.7 1.48", "111 InZn3 0.974 2.21 0.7 1.36", "112 InZn3 0.991 1.74 0.9 1.25", "113 InZn3 1.002 1.73 0.9 0.60", "114 In3Zn2 0.979 2.02 1.1 0.92", "115 In3Zn 0.973 2.00 1.2 0.97", "116 InZn3 1.036 1.54 1.2 0.90", "117 InZn3 0.975 2.23 0.8 1.24", "118 InZn3 0.997 1.70 1.8 0.83", "119 In2Zn2 1.003 1.64 0.3 1.42", "120 In3Zn 0.970 2.50 1.5 0.78", "121 InZn3 0.973 2.21 1.9 0.00", "122 In2Zn 1.007 1.78 0.9 0.75", "123 In2Zn2 0.990 1.88 0.8 2.14", "124 In3Zn 1.005 1.74 0.6 1.54", "126 In2Zn2 0.969 2.09 0.4 1.41", "127 InZn3 0.972 2.21 0.6 0.93", "128 Zn4 0.977 1.96 0.6 1.12", "129 InZn2 0.980 2.00 0.3 1.12", "130 In3Zn 1.001 1.68 1.1 0.87", "131 Zn4 0.984 1.92 1.2 1.03", "132 In2Zn2 0.973 2.11 0.9 1.35", "133 InZn3 0.967 2.52 1.1 1.02", "134 In2Zn2 0.974 2.32 0.5 1.24", "135 In2Zn2 1.016 1.69 1.1 0.96", "136 In2Zn2 0.969 2.31 0.9 1.36", "137 In2Zn 0.969 2.42 0.2 0.56", "138 InZn2 0.971 2.67 0.2 1.13", "139 In2Zn2 0.987 1.82 1.1 0.70", "140 In2Zn2 0.998 1.74 1.0 1.54", "141 In4 0.972 1.95 0.3 0.86", "142 InZn3 0.970 2.37 0.9 1.52", "143 Zn5 0.981 1.79 0.7 1.01", "144 In2Zn2 0.983 1.75 0.7 1.01", "145 In2Zn2 0.984 1.81 0.4 1.32", "146 InZn3 1.008 1.63 0.5 1.43", "147 In2Zn2 1.010 1.70 1.0 1.02", "149 In3 1.015 1.68 0.8 0.94", "150 Zn4 0.992 1.75 1.0 1.10", "152 In2Zn2 1.055 1.45 0.8 1.27", "154 InZn2 0.970 2.03 0.6 0.41"], "mean_eV": 1.0, "standard_deviation_eV": 0.35, "mean_by_metals_eV": {"In2Zn": "0.66 at 4 sites", "InZn2": "0.83 at 4 sites", "InZn3": "0.98 at 25 sites", "Zn4": "1.04 at 8 sites", "In2Zn2": "1.06 at 23 sites", "In3Zn": "1.10 at 8 sites"}}, "O_on_which_no_minimum_was_kept": {"In2Zn2": 2, "InZn3": 1, "InZn2": 1}, "cell's_gap_eV": {"r²SCAN": 0.82, "HSE06": 1.93, "DD-PBE0": 2.61, "HISS": 2.83, "HSE06, relaxed": 2.02}, "lowest_at_charge_+1": [{"site": "O 121 (InZn3)", "its_metals_in_the_perfect_film_(and_how_many_O_each_has)": "Zn at 1.98 Å (4 O), Zn at 2.01 Å (4 O), Zn at 2.03 Å (4 O), In at 2.24 Å (5 O)", "hydrogen_is": "a hydroxyl", "hydrogen": [{"nearest_O_Å": 0.973, "next_O_Å": 2.21, "between_those_O_Å": 3.05, "nearest_O's_metals": "Zn at 2.04 Å (5 O), Zn at 2.10 Å (4 O), Zn at 2.26 Å (4 O)", "Bader_charge_e": 0.58}], "H's_wavenumbers_cm⁻¹": [3622, 914, 749], "film's_change": {"furthest_move": "Zn by 1.88 Å", "move_over_0.5_Å": "3 Zn, 1 In and 5 O", "bonds_broken": "3 In–O and 5 Zn–O", "bonds_made": "4 In–O and 4 Zn–O"}, "atoms_within_3.5_Å_xyz": "H 0.00 0.00 0.00; O -0.86 -0.46 0.00; O 1.45 1.07 1.28; Zn -2.06 1.43 0.31; Zn -0.64 -2.08 1.32; Zn -1.62 -0.60 -1.89; O 0.39 0.41 -2.55; O -0.51 2.63 0.00; Zn 1.27 -0.03 2.84; In 0.68 2.49 -1.84; O -0.19 -1.31 3.02; In 0.24 2.73 1.97; O -2.96 1.06 -1.34; In 2.08 -0.79 -2.60; Zn 0.00 -3.10 -1.59", "formation_energy_eV": {"r²SCAN": -1.72}, "notes": ["Here or in a minimum beside it the film itself has relaxed for good, for which 0.15 eV, from the search, was added to every method's energy."]}, {"site": "O 121 (InZn3)", "its_metals_in_the_perfect_film_(and_how_many_O_each_has)": "Zn at 1.98 Å (4 O), Zn at 2.01 Å (4 O), Zn at 2.03 Å (4 O), In at 2.24 Å (5 O)", "hydrogen_is": "a hydroxyl", "hydrogen": [{"nearest_O_Å": 0.989, "next_O_Å": 1.75, "between_those_O_Å": 2.74, "nearest_O's_metals": "Zn at 1.96 Å (5 O), Zn at 2.02 Å (4 O)", "Bader_charge_e": 0.61}], "H's_wavenumbers_cm⁻¹": [3236, 1073, 947], "film's_change": {"furthest_move": "Zn by 1.86 Å", "move_over_0.5_Å": "3 Zn, 1 In and 4 O", "bonds_broken": "4 In–O and 6 Zn–O", "bonds_made": "4 In–O and 5 Zn–O"}, "formation_energy_eV": {"r²SCAN": -1.67}, "notes": ["Here or in a minimum beside it the film itself has relaxed for good, for which 0.15 eV, from the search, was added to every method's energy."]}], "lowest_H⁻_at_charge_−1,_from_157_starts": [{"hydrogen_is": "H on metal", "hydrogen": [{"nearest_O_Å": 2.53, "its_metals": "Zn at 1.69 Å (4 O), Zn at 1.82 Å (3 O), In at 2.13 Å (4 O)", "Bader_charge_e": -0.45}], "H's_wavenumbers_cm⁻¹": [1469, 826, 705], "film's_change": {"furthest_move": "O by 0.43 Å"}, "formation_energy_eV": {"r²SCAN": 1.09, "HSE06": 0.9, "DD-PBE0": 0.6, "HISS": 0.43, "HSE06, relaxed": 0.87}}, {"hydrogen_is": "H on metal", "hydrogen": [{"nearest_O_Å": 2.39, "its_metals": "Zn at 1.75 Å (3 O), Zn at 1.86 Å (3 O), Zn at 1.91 Å (4 O)", "Bader_charge_e": -0.46}], "H's_wavenumbers_cm⁻¹": [1353, 942, 680], "film's_change": {"furthest_move": "Zn by 1.30 Å", "move_over_0.5_Å": "1 Zn", "bonds_broken": "1 Zn–O", "bonds_made": "1 In–O and 1 Zn–O"}, "formation_energy_eV": {"r²SCAN": 1.22, "HSE06": 1.16, "DD-PBE0": 0.85, "HISS": 0.83, "HSE06, relaxed": 1.13}}], "level_(+1/−1)_with_H⁻_alone_at_−1,_from_the_conduction_edge_eV": {"r²SCAN": 1.4, "HSE06": 1.21, "DD-PBE0": 0.91, "HISS": 0.81, "HSE06, relaxed": 1.18}, "methods_agree_on_its_sign": true, "lowest_hydroxyls_beside_two_trapped_electrons_at_charge_−1,_from_405_starts": [{"hydrogen_is": "a hydroxyl", "hydrogen": [{"nearest_O_Å": 1.007, "next_O_Å": 1.55, "between_those_O_Å": 2.54, "nearest_O's_metals": "Zn at 1.90 Å (4 O), Zn at 2.05 Å (4 O)", "Bader_charge_e": 0.61}], "trapped_electrons": {"of_the_highest_filled_level": "In with 3 O has 20% (and gains 0.69 e), Zn with 3 O has 16% (and gains 0.37 e)", "closest_of_those_metals": "In–Zn at 2.59 Å, against 3.05 in the perfect film"}, "H's_wavenumbers_cm⁻¹": [2843, 1231, 994], "film's_change": {"furthest_move": "O by 1.59 Å", "move_over_0.5_Å": "2 O and 2 Zn", "bonds_broken": "1 In–O and 3 Zn–O", "bonds_made": "3 Zn–O"}, "formation_energy_eV": {"r²SCAN": 0.38, "HSE06": 0.15, "DD-PBE0": -0.16, "HISS": -0.08, "HSE06, relaxed": 0.12}}, {"hydrogen_is": "a hydroxyl", "hydrogen": [{"nearest_O_Å": 0.98, "next_O_Å": 1.82, "between_those_O_Å": 2.54, "nearest_O's_metals": "Zn at 2.07 Å (4 O), Zn at 2.08 Å (4 O), In at 2.29 Å (4 O)", "Bader_charge_e": 0.59}], "trapped_electrons": {"of_the_highest_filled_level": "In with 4 O has 18% (and gains 0.70 e), Zn with 3 O has 14% (and gains 0.35 e)", "closest_of_those_metals": "In–Zn at 2.62 Å, against 3.24 in the perfect film"}, "H's_wavenumbers_cm⁻¹": [3447, 992, 915], "film's_change": {"furthest_move": "O by 2.47 Å", "move_over_0.5_Å": "1 O, 1 Zn and 1 In", "bonds_broken": "2 In–O and 2 Zn–O", "bonds_made": "2 Zn–O"}, "atoms_within_3.5_Å_xyz": "H 0.00 0.00 0.00; O -0.27 -0.05 0.94; O 1.11 1.22 -0.78; Zn 1.12 1.48 1.11; O -1.80 -0.45 -1.24; Zn -0.35 -2.11 1.13; In -2.42 0.60 0.51; Zn -0.51 -1.69 -2.06; O 1.57 -2.30 1.25; Zn 0.29 2.63 -1.75; O -0.95 -3.01 -0.52; In 2.88 0.71 -1.57; O 2.74 0.63 2.02", "formation_energy_eV": {"r²SCAN": 0.41, "HSE06": 0.11, "DD-PBE0": -0.2, "HISS": -0.28, "HSE06, relaxed": 0.07}, "notes": ["The film doesn't go back once this form is undone, but in r²SCAN stays 0.24 eV over where it began, which could hide a gain of its own."]}, {"hydrogen_is": "a hydroxyl", "hydrogen": [{"nearest_O_Å": 1.028, "next_O_Å": 1.54, "between_those_O_Å": 2.57, "nearest_O's_metals": "Zn at 1.95 Å (4 O), Zn at 2.02 Å (4 O), In at 2.24 Å (6 O)", "Bader_charge_e": 0.63}], "trapped_electrons": {"of_the_highest_filled_level": "In with 4 O has 13% (and gains 0.47 e), In with 5 O has 6% (and gains 0.22 e)", "closest_of_those_metals": "In–In at 3.11 Å, against 4.07 in the perfect film"}, "H's_wavenumbers_cm⁻¹": [2501, 1261, 1186], "film's_change": {"furthest_move": "In by 1.60 Å", "move_over_0.5_Å": "1 In, 1 O and 1 Zn", "bonds_broken": "3 In–O and 1 Zn–O", "bonds_made": "1 In–O and 2 Zn–O"}, "formation_energy_eV": {"r²SCAN": 0.56, "HSE06": 0.43, "DD-PBE0": 0.19, "HISS": 0.46, "HSE06, relaxed": 0.34}, "notes": ["Here, in r²SCAN, HSE06, HISS and relaxed HSE06, the highest filled level lies over the conduction edge or within 0.3 eV of it, so in a larger cell the band may take its electrons.", "The film doesn't go back once this form is undone, but in r²SCAN stays 0.19 eV over where it began, which could hide a gain of its own."]}], "that_level_with_the_lower_of_H⁻_and_a_hydroxyl_beside_two_trapped_electrons_eV": {"r²SCAN": 1.05, "HSE06": 0.82, "DD-PBE0": 0.52, "HISS": 0.45, "HSE06, relaxed": 0.78}, "methods_agree_on_that_one's_sign": true, "notes": ["The defect was undone at 66 minima of charge +1, and gains of up to 0.15 eV were added back at 15 of all 357."], "run_times": ["rough r²SCAN relaxations of a search, in our DFT code, 176 runs (156 to 157 atoms): 118 to 2,484 s each on 4 vCPUs (AMD EPYC, Intel Xeon).", "r²SCAN single points at the search's sites, with the search for lower states, in our DFT code, 5 runs (157 atoms): 12 to 105 s each on one H100.", "r²SCAN relaxation and single point, in our DFT code, 14 runs (156 to 157 atoms): 129 to 709 s each on 8 vCPUs (AMD EPYC, Intel Xeon).", "single points in HSE06, DD-PBE0, HISS, with the search for lower states, in our DFT code, 5 runs (157 atoms): 589 to 2,252 s each on 16 vCPUs (AMD EPYC, Intel Xeon).", "HSE06 relaxation and single point, in our DFT code, 11 runs (156 to 157 atoms): 22 to 30 s each on one H100.", "single points in HSE06, DD-PBE0, HISS, with the search for lower states, in our DFT code, 24 runs (156 to 157 atoms): 38 to 69 s each on one H100.", "HSE06 relaxation and single point, in our DFT code (157 atoms): 309 s on 16 vCPUs (AMD EPYC).", "rough r²SCAN relaxations of a search, in our DFT code (156 atoms): 37 s on 8 vCPUs (AMD EPYC).", "single points in r²SCAN, HSE06, DD-PBE0, HISS, with the search for lower states, in our DFT code (156 atoms): 104 s on one H100.", "single points in HSE06, with the search for lower states, in our DFT code (156 atoms): 34 s on one H100.", "the whole cell's rough r²SCAN force constants, by finite differences, in our DFT code, 23 runs (157 atoms): 117 to 175 s each on one H100.", "r²SCAN saddle search and single point, in our DFT code, 17 runs (157 atoms): 168 to 631 s each on 8 vCPUs (AMD EPYC, Intel Xeon).", "HSE06 saddle search and single point, in our DFT code, 14 runs (157 atoms): 27 to 63 s each on one H100.", "HSE06 saddle search and single point, in our DFT code, 3 runs (157 atoms): 619 to 3,655 s each on 16 vCPUs (AMD EPYC, Intel Xeon).", "the molecule H₂ in each method, in our DFT code (2 atoms): 80 s on one H200.", "r²SCAN force constants by finite differences, in our DFT code, 11 runs (157 atoms): 254 to 1,574 s each on 8 vCPUs (AMD EPYC, Intel Xeon)."]}